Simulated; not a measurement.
{"series": "Ions by the loss of Et from SnHₙEt2, in the gas", "what_changes": "the number of H ligands, n", "about": "These values are gathered from the members' own records, and the series may have further members that aren't given here. A pair of members is compared in the methods that have both. The methods disagree on it if two put it in opposite orders, each by more than any stated margin, and it's otherwise too close to tell if one is within that margin. Signs are counted likewise. A percentage is null where the mean size is within the margin. Agreement between methods doesn't show that they're right.", "quantities": [{"quantity": "the threshold at 0 K of dissociative attachment, with the electron on what is lost, in eV", "methods_and_checks": ["A threshold is the least energy that an electron has to bring for the parts at rest, with no barrier or resonance calculated, and a negative one means that the step gives out energy. Single points in PySCF, in a triple-zeta basis with diffuse functions (quadruple zeta for CCSD(T)), on ωB97X-D3(BJ) structures, with a shared spin–orbit shift and, unless the value is vertical, zero-point energy. A member may never have been made. Each ion has the lowest form that any start reached. Other isomers weren't searched for, and may lie lower. Thresholds of attachment aren't checked against measurements."], "members": [{"member": "e⁻ + SnEt2 → SnEt + C2H5⁻", "ωB97M-V": 2.39, "PBE0-D3(BJ)": 2.46, "r²SCAN-D4": 2.37, "B2GP-PLYP-D3(BJ)": 2.47, "CCSD(T)": 2.42}, {"member": "e⁻ + SnHEt2 → SnHEt + C2H5⁻", "ωB97M-V": 1.78, "PBE0-D3(BJ)": 1.93, "r²SCAN-D4": 1.92, "B2GP-PLYP-D3(BJ)": 1.83, "CCSD(T)": 1.78}, {"member": "e⁻ + SnH2Et2 → SnH2Et + C2H5⁻", "ωB97M-V": 2.97, "PBE0-D3(BJ)": 3.01, "r²SCAN-D4": 2.87, "B2GP-PLYP-D3(BJ)": 3.05, "CCSD(T)": 3.01}], "agreement": {"margin": 0.05, "all methods": {"on_each_member's_sign": {"agree": 3, "disagree": 0}, "on_each_pair's_order": {"agree": 3, "disagree": 0}}, "PBE0-D3(BJ) against ωB97M-V": {"on_each_member's_sign": {"agree": 3, "disagree": 0}, "on_each_pair's_order": {"agree": 3, "disagree": 0}, "mean_difference": 0.0867, "mean_absolute_difference_as_percent_of_the_mean_size": 3.6, "mean_absolute_difference_in_changes_between_members_as_percent_of_their_mean_size": 9.2}, "r²SCAN-D4 against ωB97M-V": {"on_each_member's_sign": {"agree": 3, "disagree": 0}, "on_each_pair's_order": {"agree": 3, "disagree": 0}, "mean_difference": 0.00667, "mean_absolute_difference_as_percent_of_the_mean_size": 3.6, "mean_absolute_difference_in_changes_between_members_as_percent_of_their_mean_size": 20.2}, "B2GP-PLYP-D3(BJ) against ωB97M-V": {"on_each_member's_sign": {"agree": 3, "disagree": 0}, "on_each_pair's_order": {"agree": 3, "disagree": 0}, "mean_difference": 0.07, "mean_absolute_difference_as_percent_of_the_mean_size": 2.9, "mean_absolute_difference_in_changes_between_members_as_percent_of_their_mean_size": 2.5}, "CCSD(T) against ωB97M-V": {"on_each_member's_sign": {"agree": 3, "disagree": 0}, "on_each_pair's_order": {"agree": 3, "disagree": 0}, "mean_difference": 0.0233, "mean_absolute_difference_as_percent_of_the_mean_size": 1.0, "mean_absolute_difference_in_changes_between_members_as_percent_of_their_mean_size": 3.4}}}, {"quantity": "the threshold at 0 K of dissociative ionisation, in eV", "methods_and_checks": ["A threshold is the least energy that an electron has to bring for the parts at rest, with no barrier or resonance calculated, and a negative one means that the step gives out energy. Single points in PySCF, in a triple-zeta basis with diffuse functions (quadruple zeta for CCSD(T)), on ωB97X-D3(BJ) structures, with a shared spin–orbit shift and, unless the value is vertical, zero-point energy. A member may never have been made. Each ion has the lowest form that any start reached. Other isomers weren't searched for, and may lie lower. The check that follows covers only the members that are marked as within it. On 16 measured thresholds of dissociative ionisation (of halomethanes, three hydrides and three carbonyls), ωB97M-V is off by a mean of 0.25 eV (2.1%), which passes the limit of 3% that was set beforehand, as do its trends."], "members": [{"member": "e⁻ + SnEt2 → SnEt⁺ + C2H5 + 2 e⁻", "ωB97M-V": 8.81, "PBE0-D3(BJ)": 8.78, "r²SCAN-D4": 8.72, "B2GP-PLYP-D3(BJ)": 8.78, "CCSD(T)": 8.9}, {"member": "e⁻ + SnHEt2 → SnHEt⁺ + C2H5 + 2 e⁻", "ωB97M-V": 9.38, "PBE0-D3(BJ)": 9.29, "r²SCAN-D4": 9.2, "B2GP-PLYP-D3(BJ)": 9.33, "CCSD(T)": 9.5}, {"member": "e⁻ + SnH2Et2 → SnH2Et⁺ + C2H5 + 2 e⁻", "ωB97M-V": 9.7, "PBE0-D3(BJ)": 9.61, "r²SCAN-D4": 9.54, "B2GP-PLYP-D3(BJ)": 9.66, "CCSD(T)": 9.81}], "agreement": {"margin": 0.05, "all methods": {"on_each_member's_sign": {"agree": 3, "disagree": 0}, "on_each_pair's_order": {"agree": 3, "disagree": 0}}, "PBE0-D3(BJ) against ωB97M-V": {"on_each_member's_sign": {"agree": 3, "disagree": 0}, "on_each_pair's_order": {"agree": 3, "disagree": 0}, "mean_difference": -0.07, "mean_absolute_difference_as_percent_of_the_mean_size": 0.8, "mean_absolute_difference_in_changes_between_members_as_percent_of_their_mean_size": 6.7}, "r²SCAN-D4 against ωB97M-V": {"on_each_member's_sign": {"agree": 3, "disagree": 0}, "on_each_pair's_order": {"agree": 3, "disagree": 0}, "mean_difference": -0.143, "mean_absolute_difference_as_percent_of_the_mean_size": 1.5, "mean_absolute_difference_in_changes_between_members_as_percent_of_their_mean_size": 10.1}, "B2GP-PLYP-D3(BJ) against ωB97M-V": {"on_each_member's_sign": {"agree": 3, "disagree": 0}, "on_each_pair's_order": {"agree": 3, "disagree": 0}, "mean_difference": -0.04, "mean_absolute_difference_as_percent_of_the_mean_size": 0.4, "mean_absolute_difference_in_changes_between_members_as_percent_of_their_mean_size": 2.2}, "CCSD(T) against ωB97M-V": {"on_each_member's_sign": {"agree": 3, "disagree": 0}, "on_each_pair's_order": {"agree": 3, "disagree": 0}, "mean_difference": 0.107, "mean_absolute_difference_as_percent_of_the_mean_size": 1.1, "mean_absolute_difference_in_changes_between_members_as_percent_of_their_mean_size": 3.4}}}, {"quantity": "the threshold at 0 K of dissociative attachment, with the electron on what remains, in eV", "methods_and_checks": ["A threshold is the least energy that an electron has to bring for the parts at rest, with no barrier or resonance calculated, and a negative one means that the step gives out energy. Single points in PySCF, in a triple-zeta basis with diffuse functions (quadruple zeta for CCSD(T)), on ωB97X-D3(BJ) structures, with a shared spin–orbit shift and, unless the value is vertical, zero-point energy. A member may never have been made. Each ion has the lowest form that any start reached. Other isomers weren't searched for, and may lie lower. Thresholds of attachment aren't checked against measurements."], "members": [{"member": "e⁻ + SnEt2 → SnEt⁻ + C2H5", "ωB97M-V": 1.28, "PBE0-D3(BJ)": 1.09, "r²SCAN-D4": 0.83, "B2GP-PLYP-D3(BJ)": 1.24, "CCSD(T)": 1.22}, {"member": "e⁻ + SnHEt2 → SnHEt⁻ + C2H5", "ωB97M-V": 0.58, "PBE0-D3(BJ)": 0.51, "r²SCAN-D4": 0.33, "B2GP-PLYP-D3(BJ)": 0.55, "CCSD(T)": 0.55}, {"member": "e⁻ + SnH2Et2 → SnH2Et⁻ + C2H5", "ωB97M-V": 0.98, "PBE0-D3(BJ)": 0.94, "r²SCAN-D4": 0.72, "B2GP-PLYP-D3(BJ)": 0.99, "CCSD(T)": 1.0}], "agreement": {"margin": 0.05, "all methods": {"on_each_member's_sign": {"agree": 3, "disagree": 0}, "on_each_pair's_order": {"agree": 3, "disagree": 0}}, "PBE0-D3(BJ) against ωB97M-V": {"on_each_member's_sign": {"agree": 3, "disagree": 0}, "on_each_pair's_order": {"agree": 3, "disagree": 0}, "mean_difference": -0.1, "mean_absolute_difference_as_percent_of_the_mean_size": 10.6, "mean_absolute_difference_in_changes_between_members_as_percent_of_their_mean_size": 21.4}, "r²SCAN-D4 against ωB97M-V": {"on_each_member's_sign": {"agree": 3, "disagree": 0}, "on_each_pair's_order": {"agree": 3, "disagree": 0}, "mean_difference": -0.32, "mean_absolute_difference_as_percent_of_the_mean_size": 33.8, "mean_absolute_difference_in_changes_between_members_as_percent_of_their_mean_size": 28.6}, "B2GP-PLYP-D3(BJ) against ωB97M-V": {"on_each_member's_sign": {"agree": 3, "disagree": 0}, "on_each_pair's_order": {"agree": 3, "disagree": 0}, "mean_difference": -0.02, "mean_absolute_difference_as_percent_of_the_mean_size": 2.8, "mean_absolute_difference_in_changes_between_members_as_percent_of_their_mean_size": 7.1}, "CCSD(T) against ωB97M-V": {"on_each_member's_sign": {"agree": 3, "disagree": 0}, "on_each_pair's_order": {"agree": 3, "disagree": 0}, "mean_difference": -0.0233, "mean_absolute_difference_as_percent_of_the_mean_size": 3.9, "mean_absolute_difference_in_changes_between_members_as_percent_of_their_mean_size": 11.4}}}]}